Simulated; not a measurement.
{"formula": "Li2SeBr6", "space_group": "P-31m", "property": "electric field gradients and quadrupole couplings", "method": {"name": "r²SCAN+rVV10", "program": "dft", "known_error": "In our tests on 74 crystals, 83 quadrupole couplings of various elements lay typically 10% from the measured ones, and within 25% four times in five, though small ones can be far off."}, "notes": ["The gradients are for atoms at rest. Vzz is the tensor's principal value of largest size. A coupling is the size of eQVzz/h, for the isotope's tabulated quadrupole moment Q (Stone, IAEA, INDC(NDS)-0833, 2021).", "The remaining notes are on the crystal's structure and ground state.", "The gap of a halide in r²SCAN+rVV10 is typically 25 to 35% too narrow, by our tests."], "caution": "The crystal's structure or ground state is in some doubt; see the notes after the results.", "values": {"sites": {"Li": {"Vzz_1e21_V_per_m2": 0.0}, "Se": {"Vzz_1e21_V_per_m2": 0.127, "asymmetry": 0.0}, "Br": {"Vzz_1e21_V_per_m2": 46.3, "asymmetry": 0.06, "Vzz_axis": "towards a neighbouring Se", "isotope": "79Br", "quadrupole_coupling_size_MHz": 346, "highest_NQR_line_MHz": 173}}}, "structure": {"cell": {"a": 6.572, "c": 6.267}, "sites": [["Li", "2c", "1/3", "2/3", 0], ["Se", "1a", 0, 0, 0], ["Br", "6k", 0.3212, 0, 0.2396]], "relaxed_in": "r²SCAN+rVV10", "starting_structure": "a calculated one, made by putting other elements into a structure from the Materials Project or the Crystallography Open Database and relaxing it with the learned potential PET-OMat"}, "ground_state": {"method": "r²SCAN+rVV10", "program": "dft", "energy_above_hull_meV_per_atom": 5, "magnetic_order": "none"}, "notes_on_the_results": {"notes": ["Among the atoms of Br, Vzz lies along 3 different directions.", "By Löwdin's projections, Br's p orbital along the axis of Vzz holds 1.49 electrons, and the two across it 1.93 each on average. These counts move charge from anions to cations, so they compare only between sites with like neighbours, and to about 0.03 electron. In our tests such counts followed large changes of a gradient, but not always those of about 10%.", "At Li, Vzz is under 0.005 in size, and is counted as zero.", "The remaining notes are on the crystal's structure and ground state.", "The crystal lies 5 meV per atom above another structure of this formula, one from our own calculations in space group R-3."]}, "run_times": {"this_property": ["r²SCAN+rVV10 single point with electric field gradients (9 atoms, 192 k-points): 29 s on 4 vCPUs (Intel Xeon).", "r²SCAN+rVV10 single point (9 atoms, 192 k-points): 34 s on 4 vCPUs (Intel Xeon).", "Together these used 4.2 vCPU-minutes."]}}